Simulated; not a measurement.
{"formula": "Cr2Se3", "space_group": "P-31c", "property": "lattice thermal conductivity", "of": {"temperature_K": 300}, "method": {"name": "the phonons' Boltzmann equation with three-phonon, four-phonon and isotope scattering but none by electrons or spins, and wave-like tunnelling between branches, on forces from r²SCAN", "program": "The DFT code, phono3py 4.13 and FourPhonon 1.3, with our own scripts for the force constants", "known_error": "In our test of r²SCAN near 300 K on 44 crystals that are bonded in three dimensions, it lay typically 13% above single crystals' measured values and 50% above polycrystals', and one in ten was off by a factor of 2. None of those was a metal or a magnet, or held hydrogen."}, "notes": ["The conductivity is a mean over directions, for the perfect lattice as it is at 0 K, whether or not that survives to this temperature.", "The force constants were fitted to the forces in 70 randomly displaced supercells, without the long-range forces of Born charges, which need a gap.", "The forces are those of the ferromagnetic state that was calculated, at 0 K. Heat that the spins carry is left out, and so is their scattering of phonons. That scattering would lower the lattice's part, above all where the spins are disordered.", "In r²SCAN the crystal has no gap, or one of under 0.1 eV. Heat that electrons carry, which is most of a good metal's, is left out, and so is their scattering of phonons. In our test, InAs, InSb and black phosphorus, whose calculated gaps are under 0.1 eV, came within 13% of their measured conductivities. Cu, TiC and θ-TaN came within 15% of the lattice's part in published calculations that have that scattering, but W was 4 times as high. Al was about 2 to 3.5 times as high as published even without it. TiN, HfN, TaC and NbC, which were checked for their high values, were 4 to 9 times as high as published lattice parts.", "The strongest bonds set the cubic forces' share, which says little of a loosely held atom.", "The carriers' medians are weighted by the heat that each mode carries, and that of the free path needn't be the product of the other two. These medians follow whichever modes still carry the heat, so more scattering can raise them.", "Branches are counted from the lowest at each wavevector.", "The phonons' mesh has 405 wavevectors, and a listed mode's share of the heat is that of all its equivalent wavevectors together. The modes nearest Γ also stand for the longer waves that the mesh misses, so their shares, and those of the lowest frequencies, depend on the mesh.", "Tunnelling between branches is in the conductivity, and is left out of the shares of the heat and of the medians.", "This cell is nearly made up of copies of a smaller one, whose branches it folds together, so tunnelling's share isn't settled. In our test, on structures that a learned potential relaxed and with its forces, practically pure MgO, Si and AlN in cells of 16 to 64 atoms got 11 to 25% less conductivity than in their own cells, and up to 22% of it counted as tunnelling, against under 1%.", "An element's sites are numbered in the order in which the structure lists them.", "The heat capacity and the diffusivity too are the vibrations' alone.", "The supercells' electrons are smeared by 0.2 eV, which weakens any anomaly that comes from the Fermi surface.", "Wavevectors q are in the reciprocal axes of the conventional cell.", "The remaining notes are on the crystal's structure and ground state.", "r²SCAN can give a metal moments that are too large, or that the real one lacks, and can choose the wrong order.", "r²SCAN's large moments on Cr made several metals' volumes over 5% too large in our tests."], "caution": "The crystal's structure or ground state is in some doubt; see the notes after the results.", "values": {"conductivity_W_per_m_K": 6.7, "conductivity_by_axis_W_per_m_K": {"a": 7.7, "b": 7.7, "c": 4.6}, "isotopically_pure_conductivity_W_per_m_K": 6.8, "conductivity_in_100_nm_grains_W_per_m_K": 4.1, "conductivity_by_axis_within_one_100_nm_grain_W_per_m_K": {"a": 4.9, "b": 4.9, "c": 2.6}, "frequency_below_which_heat_is_carried_in_100_nm_grains_cm-1": {"50%": 65, "90%": 126}, "percent_of_heat_by_the_lowest_three_branches_in_100_nm_grains": 54, "lattice_thermal_diffusivity_mm2_per_s": 3.5, "isochoric_heat_capacity_MJ_per_m3_K": 1.89, "heat_carriers": {"median_free_path_nm": 51, "median_speed_km_per_s": 2.4, "median_lifetime_ps": 19, "percent_of_heat_capacity_that_carries_half_the_heat": 1.5}, "frequency_below_which_heat_is_carried_cm-1": {"50%": 56, "90%": 106}, "percent_of_heat_by_frequency_cm-1": {"0 to 20": 4, "20 to 40": 28, "40 to 60": 22, "60 to 80": 26, "80 to 100": 9, "100 to 120": 4, "120 to 140": 2, "over 140": 5}, "percent_of_heat_by_branch": {"1": 19, "2": 19, "3": 28, "4": 6, "5": 10, "6": 4, "7 to 60": 13}, "modes_that_carry_the_most_heat": [{"branch": 3, "at": "q = (1/9, 0, 0)", "equivalent_wavevectors": 6, "frequency_cm-1": 32, "speed_km_per_s": 4.6, "lifetime_ps": 68, "percent_of_heat": 6.3}, {"branch": 1, "at": "q = (1/9, 0, 1/5)", "equivalent_wavevectors": 12, "frequency_cm-1": 22, "speed_km_per_s": 2.4, "lifetime_ps": 100, "percent_of_heat": 4.2}, {"branch": 3, "at": "q = (1/9, 0, 1/5)", "equivalent_wavevectors": 12, "frequency_cm-1": 40, "speed_km_per_s": 4.3, "lifetime_ps": 23, "percent_of_heat": 3.1}, {"branch": 3, "at": "q = (0, 0, 1/5)", "equivalent_wavevectors": 2, "frequency_cm-1": 23, "speed_km_per_s": 3.9, "lifetime_ps": 140, "percent_of_heat": 2.8}, {"branch": 2, "at": "q = (1/9, 0, 1/5)", "equivalent_wavevectors": 12, "frequency_cm-1": 25, "speed_km_per_s": 2.8, "lifetime_ps": 42, "percent_of_heat": 2.3}, {"branch": 3, "at": "q = (1/9, 1/9, 0)", "equivalent_wavevectors": 6, "frequency_cm-1": 54, "speed_km_per_s": 4.3, "lifetime_ps": 39, "percent_of_heat": 2.3}, {"branch": 1, "at": "q = (1/9, 0, 2/5)", "equivalent_wavevectors": 12, "frequency_cm-1": 32, "speed_km_per_s": 2.4, "lifetime_ps": 54, "percent_of_heat": 1.8}, {"branch": 2, "at": "q = (1/9, 0, 0)", "equivalent_wavevectors": 6, "frequency_cm-1": 20, "speed_km_per_s": 2.9, "lifetime_ps": 43, "percent_of_heat": 1.6}], "heat_capacity_weighted_anharmonic_linewidth_percent_of_frequency": 0.88, "cubic_forces_at_classical_thermal_displacements_percent_of_harmonic": 18, "four_phonon_percent_of_heat_carrying_phonons_scattering": 4, "tunnelling_percent_of_conductivity": null}, "structure": {"cell": {"a": 6.333, "c": 11.788}, "sites": [["Cr", "2b", 0, 0, 0], ["Cr", "2c", "1/3", "2/3", 0.25], ["Cr", "4f", "1/3", "2/3", 0.5131], ["Se", "12i", 0.0155, 0.3415, 0.1191]], "relaxed_in": "r²SCAN", "starting_structure": "a calculated one from the Materials Project"}, "ground_state": {"method": "r²SCAN", "program": "dft", "energy_above_hull_meV_per_atom": 0, "magnetic_order": "ferromagnetic"}, "notes_on_the_results": {"notes": ["The conductivity would be 4% higher without four-phonon scattering, and unchanged in the relaxation-time approximation.", "Our own correction for the longest sound waves, which phono3py's mesh samples poorly, gives 10% of the conductivity.", "The grains' walls are taken to scatter every phonon. The conductivity in grains includes 0.22 W/(m K) of tunnelling, which was calculated again with the walls' scattering added to the modes' widths. The values by axis within one grain include tunnelling.", "Tunnelling isn't calculated again for the mean values without four-phonon scattering and with one isotope of each element, but is held at 0.22 W/(m K).", "By the fitted force constants, the lowest optical mode at Γ is 56 cm⁻¹, moving the atoms mostly perpendicular to c, with 73% of its kinetic energy on Se and 27% on Cr (19% on Cr3); and the lowest mode of the waves that double the cell, at A, is 37 cm⁻¹, moving the atoms mostly perpendicular to c, with 70% of its kinetic energy on Se and 30% on Cr (17% on Cr3). Under 40 cm⁻¹ the fit can be off by tens of cm⁻¹, and can hide a weak instability. A mode can be low because its atoms are heavy, so these shares needn't show which atom is held most loosely.", "A separate calculation of its harmonic spectrum, by frozen waves, found no imaginary mode at its own wavevectors.", "The remaining notes are on the crystal's structure and ground state.", "The gap depends on the magnetic order: on the k-points of the final runs in r²SCAN, an order with opposed spins at +14.6 meV per Cr has a gap of about 0.3 eV, where the given order has none.", "The ground state's bands, in r²SCAN, touch or overlap only slightly, and that functional can close a real gap."]}, "run_times": {"this_property": ["Drawing of randomly displaced supercells: 2 s on 4 vCPUs (AMD EPYC).", "r²SCAN single point, 74 runs (spin-polarised): from 66 s (80 atoms, 2×2×2 k-mesh) to 8.8 min (100 atoms, 24 k-points) on 16 vCPUs (AMD EPYC), summing to 3.9 h.", "phono3py and FourPhonon, phonon Boltzmann transport with three-phonon scattering and randomly sampled four-phonon processes, after a fit of force constants to given forces (20 atoms, 405 three-phonon q-points): 5.3 min on 16 vCPUs (AMD EPYC).", "Together these used 63 vCPU-hours."]}}